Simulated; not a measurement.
{"formula": "Rb2SrThO4", "space_group": "P2/m", "property": "band gap", "method": {"name": "HSE06, without phonons or spin–orbit coupling, but for the values that name the coupling", "program": "dft", "known_error": "In our tests on crystals other than halides to which it gave 4 to 6 eV, HSE06 missed 14 measured band gaps by 0.4 eV on average, nearly always too narrow, and 28 edges of absorption by as much, either way."}, "notes": ["The change that spin–orbit coupling makes to the gap is from HSE06 made self-consistent with it."], "structure": {"cell": {"a": 6.417, "b": 3.723, "c": 6.887, "beta": 108.28}, "sites": [["Rb", "1a", 0, 0, 0], ["Rb", "1e", 0.5, 0.5, 0], ["Sr", "1f", 0, 0.5, 0.5], ["Th", "1g", 0.5, 0, 0.5], ["O", "2m", 0.2577, 0, 0.6813], ["O", "2n", 0.2925, 0.5, 0.3164]], "relaxed_in": "r²SCAN", "starting_structure": "a calculated one from the Alexandria database"}, "values": {"band_gap_eV": 4.5, "gap_type": "direct", "valence_top_at": "Γ", "conduction_bottom_at": "Γ", "least_direct_gap_eV": 4.5, "band_gap_with_spin_orbit_eV": 4.36, "gap_type_with_spin_orbit": "indirect", "least_direct_gap_with_spin_orbit_eV": 4.39}, "ground_state": {"method": "r²SCAN", "program": "dft", "energy_above_hull_meV_per_atom": 0, "band_gap_eV": 3.62, "band_gap_with_spin_orbit_eV": 3.51, "magnetic_order": "none"}, "run_times": {"this_property": ["HSE06 single point with band energies, 2 runs (8 atoms, 45 k-points): 7 s (bands at 1 k-point) and 9 s (bands at 7 k-points) on 16 vCPUs (AMD EPYC).", "HSE06+SOC single point with band energies (8 atoms, 45 k-points, bands at 1 k-point): 27 s on 16 vCPUs (AMD EPYC).", "Together these used 11 vCPU-minutes."]}}